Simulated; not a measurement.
{"formula": "MnRh6Al5", "space_group": "Cmmm", "property": "relaxed structure and formation energy", "method": {"name": "r²SCAN", "program": "dft", "known_error": "On magnetic metals in our tests, it missed measured formation enthalpies by 0.08 eV per atom and volumes by 2% on average. Its competing phases and elements may have used any of our builds. Put on one zero, their energies agreed within 0.13 meV per atom in nine of ten, but about one magnetic run in fifty ended in another state."}, "notes": ["A learned potential took the relaxation's first steps, and DFT finished it. No distortion of lower symmetry was looked for, except any that an order of spins or orbitals brings, so the crystal may be unstable against one.", "The hull is built from a list of measured and predicted phases of these elements, in the same method. Most of those were relaxed by a learned potential and then loosely by DFT, which in a few left the potential's cell as it was.", "In our tests the cohesive energies of 22 transition metals missed by 0.4 eV per atom on average, and a compound carries its elements' errors in proportion.", "The states at the Fermi level are averaged over about 0.1 eV.", "A label such as Rh1 counts that element's sites, in the structure's order.", "The formation energy is relative to antiferromagnetic δ-Mn (lower in r²SCAN than its usual form), fcc Rh and fcc Al.", "Our list of phases has no other structure of this formula, so none was compared.", "r²SCAN can give a metal moments that are too large, or that the real one lacks, and can choose the wrong order."], "structure": {"cell": {"a": 4.224, "b": 12.67, "c": 5.981}, "sites": [["Mn", "2a", 0, 0, 0], ["Rh", "4l", 0, 0.5, 0.2559], ["Rh", "8n", 0, 0.169, 0.2519], ["Al", "2d", 0, 0, 0.5], ["Al", "4i", 0, 0.3356, 0], ["Al", "4j", 0, 0.3336, 0.5]], "relaxed_in": "r²SCAN", "before_relaxation": {"source": "a calculated one from the Alexandria database", "space_group": "Cmmm", "cell": {"a": 4.257, "b": 12.775, "c": 6.019}, "sites": [["Mn", "2a", 0, 0, 0], ["Rh", "4l", 0, 0.5, 0.2552], ["Rh", "8n", 0, 0.1688, 0.2515], ["Al", "2d", 0, 0, 0.5], ["Al", "4i", 0, 0.3361, 0], ["Al", "4j", 0, 0.3337, 0.5]]}}, "values": {"formation_energy_eV_per_atom": -1.078, "energy_above_hull_meV_per_atom": 0, "cohesive_energy_eV_per_atom": 5.56, "band_gap_eV": 0.0, "states_at_fermi_level_per_eV_per_atom": 0.15, "unenhanced_sommerfeld_coefficient_mJ_per_K2_per_mol_of_atoms": 0.36, "density_g_per_cm3": 8.38, "volume_Å3_per_atom": 13.34, "magnetic_order": "ferromagnetic", "kind_of_order_is_decided_in_this_method": true, "net_moment_μB_per_formula_unit": 4.68, "dimensions_of_bonding": 3, "is_polar": false, "nearest_neighbours_Å": {"Rh–Al": 2.56, "Mn–Rh": 2.61}, "neighbours": {"Mn": "8 Rh (4 at 2.61 and 4 at 2.62 Å) and 6 Al (4 at 2.97 and 2 at 2.99 Å)", "Rh1": "6 Al (2 at 2.56, 2 at 2.57 and 2 at 2.58 Å), 2 Mn at 2.61 Å and 6 Rh (1 at 2.92, 4 at 3.01 and 1 at 3.06 Å)", "Rh2": "7 Al at 2.56 to 2.60 Å, 1 Mn at 2.62 Å and 6 Rh (2 at 2.95, 1 at 2.97 and 3 at 3.01 Å)", "Al1": "8 Rh (4 at 2.57 and 4 at 2.60 Å), 4 Al at 2.98 Å and 2 Mn at 2.99 Å", "Al2": "8 Rh (2 at 2.58 and 6 at 2.59 Å), 2 Mn at 2.97 Å and 4 Al (2 at 2.99 and 2 at 3.03 Å)", "Al3": "8 Rh (4 at 2.56 and 4 at 2.58 Å) and 6 Al (2 at 2.98 and 4 at 2.99 Å)"}, "lowest_mixture_of_other_formulas": [{"formula": "MnRh4Al3", "space_group": "I4/mmm", "share_of_atoms": 0.667, "formation_energy_eV_per_atom": -1.026, "structure_is_by_analogy": true}, {"formula": "RhAl", "space_group": "Pm-3m", "share_of_atoms": 0.333, "formation_energy_eV_per_atom": -1.167, "structure_is_from": "the Materials Project"}], "energy_above_that_mixture_meV_per_atom": -5}, "notes_on_the_results": {"notes": ["The relaxed crystal is itself among the listed phases, one from Alexandria."]}, "run_times": {"relaxation_and_ground_state": ["The learned potential PET-OMat, first guess at the structure, which DFT may not use (12 atoms): 9 s on 4 vCPUs (AMD EPYC).", "r²SCAN single point (12 atoms, 72 k-points, spin-polarised): 14 s on 4 vCPUs (AMD EPYC).", "r²SCAN single point, 15 runs (spin-polarised): from 7 s (12 atoms, 270 k-points, light settings) to 58 s (48 atoms, 160 k-points) on 16 vCPUs, summing to 4.8 min.", "r²SCAN relaxation (12 atoms, 216 k-points, spin-polarised, 5 steps): 11 s on 16 vCPUs (AMD EPYC).", "r²SCAN single point with band energies (12 atoms, 640 k-points, bands at 244 k-points, spin-polarised): 23 s on 16 vCPUs (AMD EPYC).", "Together these used 87 vCPU-minutes."]}}